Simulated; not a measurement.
{"property": "migration barrier of a dopant or an impurity", "host": "C", "host_structure": "diamond-cubic", "guest": "Br", "defect": "interstitial Br", "charge": 1, "unpaired_electrons": 0, "choice_of_charge": "A rough first look in r²SCAN tried the charges +1 and −1. This one was taken as the lowest of those over part of the gap. It needn't be the stable one at a given Fermi level.", "definition": "The highest point of the lowest path that was found on which the guest can travel without end in at least one direction, counted from the defect's lowest form (a form is a relaxed local minimum), at a fixed charge and spin. As for diffusion in equilibrium, the path needn't pass through that form, though a guest that starts there has to get out of it first. The guest may take a host atom's site while that atom stays beside it (within 3.3 Å for the lowest form, unless the path has a lower one, and about 4.7 Å on the way, or 0.3 Å more in the larger cell). It leaves out the energy to form the defect, and any trapping at others.", "method": "Plane-wave PAW DFT in our DFT code, on the host's r²SCAN lattice, with the supercell fixed and all atoms free. Forms were relaxed from many starts and joined by climbing-image elastic bands, in r²SCAN at 420 eV, in 128 sites with one mean-value k-point. The search then went on from its low forms and hops in 432 sites with the Γ point. In all it took 191 relaxations and 187 bands in r²SCAN. r²SCAN's barrier is from single points on the deciding structures, at 520 eV with one mean-value k-point. HSE06's adds to each of those the change from r²SCAN to HSE06 in the 128-site cell, where both relaxed the forms and the bands. HSE06 had no search of its own. The barrier has no spin polarisation. Single points at 420 eV, with the searches' k-points, then tested the lowest form and the highest saddle against r²SCAN's triplet and, if that lay under 2.5 eV above, against a start with opposite spins. Warnings about magnetism can come from those. A charged cell has a uniform background, and no correction, which would nearly cancel in a barrier. There is no zero-point, thermal, spin–orbit or added dispersion term.", "known_errors": "Against measured barriers of interstitials, r²SCAN missed 13 in covalent semiconductors, mostly silicon, by 0.11 eV on average (at worst 0.75 too low); 5 of H, Li and He in TiO₂, SnO₂ and In₂O₃ by 0.42 eV on average (at worst 1.15 too low); and 10 loosely measured ones, most in nitrides, by 0.43 eV on average (at worst 1.15 too low). HSE06 did about as well. None was of a halogen or in HfO₂, ZrO₂ or Al₂O₃, and a measured barrier can include trapping or be along a harder direction. The search can miss a lower form or path. A second one, with other random starts and twice the effort, moved 3 of 97 barriers by over 0.1 eV. VASP, on the same structures, came within 0.02 eV of 18 r²SCAN barriers of closed-shell defects in hosts with a gap, on average, and 0.11 at worst.", "migration_barrier_eV": {"r2SCAN": 5.9, "HSE06": 5.53}, "r2SCAN_barrier_is_for_travel": "in all three dimensions", "directions": {"about": "These are r²SCAN's as relaxed, and those by extent count from form A. Directions and planes are in the conventional cell, and stand for their equivalents, which together may span more dimensions than one path does. All but the lowest had a lighter search, and so are upper bounds.", "r2SCAN_barriers_by_extent_of_travel_eV": {"in all three dimensions": 5.9}, "if_it_never_rests_on_a_host_site": {"r2SCAN_barrier_eV": 2.09, "from_a_form_whose_r2SCAN_energy_is_eV": 3.81, "which_is": "Br 0.8 Å from a site of C, with a displaced C atom 1.6 Å from it. Nearest to the guest are 2 C at 1.64 to 1.68 Å."}}, "path": {"about": "Structures and energies here are r²SCAN's as relaxed, before the final single points, and energies count from form A. A letter stands for all of a form's copies by symmetry, and a hop may be taken either way. Up to five of the lowest forms are listed, with those on the path. Other atoms than those named may lie well off their sites.", "forms": {"A": {"r2SCAN_energy_eV": 0.0, "is": "Br 0.4 Å from a site of C, with a displaced C atom 2.5 Å from it. Nearest to the guest are 5 C at 1.91 to 2.00 Å and 1 C at 2.33 Å."}, "B": {"r2SCAN_energy_eV": 2.05, "is": "Br 0.3 Å from a site of C, with a displaced C atom 2.4 Å from it. Nearest to the guest are 5 C at 1.85 to 2.02 Å."}, "C": {"r2SCAN_energy_eV": 2.84, "is": "Br on a site of C, with a displaced C atom 2.6 Å from it. Nearest to the guest are 4 C at 1.88 to 1.91 Å and 1 C at 2.12 Å."}, "D": {"r2SCAN_energy_eV": 2.89, "is": "Br on a site of C, with a displaced C atom 2.1 Å from it. Nearest to the guest are 3 C at 1.85 to 1.93 Å and 2 C at 2.15 Å."}, "E": {"r2SCAN_energy_eV": 3.08, "is": "Br 0.4 Å from a site of C, with a displaced C atom 1.7 Å from it. Nearest to the guest are 5 C at 1.74 to 1.98 Å."}, "F": {"r2SCAN_energy_eV": 5.46, "is": "Br 0.7 Å from a site of C, with a displaced C atom 1.5 Å from it. Nearest to the guest are 3 C at 1.54 to 1.74 Å."}}, "hops": [{"hop": 1, "between": ["F", "F"], "largest_moves": "Br by 0.8 Å, C by 0.7 Å and C by 0.7 Å", "r2SCAN_energies_along_it_eV": [5.46, 5.63, 5.9, 5.63, 5.46], "is_the_highest": true}], "a_sequence_of_hops_that_repeats": [1], "at_the_highest_saddle": "Nearest to the guest are 2 C at 1.62 Å and 2 C at 1.93 Å.", "r2SCAN_top_of_the_lowest_path_found_that_passes_through_A_as_relaxed_eV": 6.9}, "r2SCAN_as_relaxed_by_sites_in_the_supercell_eV": {"128": 5.74, "432": 5.9, "128, for the larger cell's form and saddle": 5.74}, "structures": {"about": "The cells are the host's r²SCAN ones. The atoms are those within 4.5 Å of the guest, in Å from it, as r²SCAN relaxed them. The saddle needn't lie beside the lowest form.", "space_group": "Fd-3m (227)", "conventional_cell_ang": [[3.56, 0.0, 0.0], [0.0, 3.56, 0.0], [0.0, 0.0, 3.56]], "supercell_ang": [[0.0, 10.68, 10.68], [10.68, 0.0, 10.68], [10.68, 10.68, 0.0]], "lowest_form": ["Br 0.00 0.00 0.00", "C 1.23 1.24 0.78", "C 1.23 -0.78 -1.24", "C -0.78 1.25 -1.25", "C -1.35 0.62 1.34", "C -1.35 -1.34 -0.62", "C 0.30 -1.63 1.63", "C -1.82 -0.60 1.53", "C -1.82 -1.53 0.60", "C 2.04 0.24 1.59", "C 2.04 -1.59 -0.24", "C 0.28 2.10 1.59", "C 0.28 -1.59 -2.10", "C -1.59 2.13 -0.31", "C -1.59 0.31 -2.13", "C 1.12 -2.47 0.68", "C 1.12 -0.68 2.47", "C -2.44 1.26 0.58", "C -2.44 -0.58 -1.26", "C -0.62 1.23 2.45", "C -0.62 -2.45 -1.23", "C 2.02 2.03 -0.22", "C 2.02 0.22 -2.03", "C 0.23 2.03 -2.03", "C 2.90 -0.67 0.67", "C -0.65 2.95 0.65", "C -0.65 -0.65 -2.95", "C 2.90 1.11 -1.11", "C 1.11 2.91 -1.12", "C 1.11 1.12 -2.91", "C -3.31 0.23 -0.23", "C 0.21 -3.33 -0.22", "C 0.21 0.22 3.33", "C -0.67 -2.51 2.51", "C 3.79 0.22 -0.22", "C -2.62 -0.90 2.61", "C -2.62 -2.61 0.90", "C 0.23 3.81 -0.23", "C 0.23 0.23 -3.81", "C 2.91 1.11 2.47", "C 2.91 -2.47 -1.11", "C 1.14 2.95 2.47", "C 1.14 -2.47 -2.95", "C -2.47 2.96 -1.16", "C -2.47 1.16 -2.96", "C -1.59 -3.43 1.66", "C -1.59 -1.66 3.43", "C 2.91 2.91 0.67", "C 2.91 -0.67 -2.91", "C -0.67 2.92 -2.92", "C -3.34 2.03 1.55", "C -3.34 -1.55 -2.03", "C -1.56 2.03 3.34", "C -1.56 -3.34 -2.03", "C 2.01 -3.36 1.56", "C 2.01 -1.56 3.36", "C -3.54 -1.73 1.73", "C -0.69 -0.68 4.24", "C -0.69 -4.24 0.68", "C -4.25 -0.71 0.71", "C 3.78 -1.56 1.56", "C 2.01 -3.35 -2.01", "C 2.01 2.01 3.35", "C -1.56 3.80 1.55", "C -1.56 -1.55 -3.80", "C -3.35 2.03 -2.03"], "highest_saddle": ["Br 0.00 0.00 0.00", "C 1.39 -0.80 -0.28", "C -0.28 0.80 1.39", "C -1.10 1.59 0.05", "C 0.05 -1.59 -1.10", "C -0.92 -0.49 -1.91", "C -1.91 0.49 -0.92", "C 1.97 0.37 -1.02", "C -1.02 -0.37 1.97", "C 0.90 1.31 -1.80", "C -1.80 -1.31 0.90", "C -0.88 -2.29 -0.04", "C -0.04 2.29 -0.88", "C 1.92 -1.46 0.87", "C 0.87 1.46 1.92", "C -2.71 -0.43 -0.01", "C -0.01 0.43 -2.71", "C 0.89 -2.22 1.74", "C 1.74 2.22 0.89", "C -0.02 -1.31 2.69", "C 2.69 1.31 -0.02", "C -1.92 2.36 0.94", "C 0.94 -2.36 -1.92", "C 2.68 -0.45 1.76", "C 1.76 0.45 2.68", "C 0.00 -3.13 0.86", "C 0.86 3.13 0.00", "C -1.90 0.48 2.78", "C 2.78 -0.48 -1.90", "C -2.73 1.36 -1.81", "C -1.81 -1.36 -2.73", "C -2.75 1.37 1.82", "C 1.82 -1.37 -2.75", "C -0.03 2.33 2.77", "C 2.77 -2.33 -0.03", "C 0.88 -0.43 3.57", "C 3.57 0.43 0.88", "C -1.80 -3.14 -0.92", "C -0.92 3.14 -1.80", "C 0.90 -0.46 -3.60", "C -3.60 0.46 0.90", "C 1.82 -3.19 -0.94", "C -0.94 3.19 1.82", "C 1.77 2.22 -2.69", "C -2.69 -2.22 1.77", "C -3.58 -1.33 -0.90", "C -0.90 1.33 -3.58", "C -2.69 -2.23 -1.80", "C -1.80 2.23 -2.69", "C -0.94 1.38 3.62", "C 3.62 -1.38 -0.94", "C 0.90 -4.03 -0.03", "C -0.03 4.03 0.90", "C 0.00 -3.19 -2.75", "C -2.75 3.19 0.00", "C -0.90 -2.22 3.56", "C 3.56 2.22 -0.90", "C -0.90 -2.25 -3.61", "C -3.61 2.25 -0.90", "C 1.77 -3.11 2.65", "C 2.65 3.11 1.77", "C -1.79 -3.11 2.65", "C 2.65 3.11 -1.79", "C -0.90 -4.01 1.76", "C 1.76 4.01 -0.90", "C -0.02 0.46 4.46", "C 4.46 -0.46 -0.02"]}, "warnings_in_any_run_including_those_set_aside": {"cutoff_below_recommended": "The cutoff of 420 eV is below the recommended 500 eV.", "neb_end_point": "The first end point is at least 0.066 eV higher than another geometry on the same side of the energy maximum, so the barrier from this end point is underestimated.", "lost_moment": "An atom or the cell lost its initial magnetic moment."}, "run_times": ["a first look at one charge, with several r²SCAN relaxations side by side, in our DFT code (129 atoms): 91 s on 16 vCPUs (AMD EPYC).", "a stretch of the search, which is many r²SCAN relaxations and elastic bands, in our DFT code, 4 runs (129 to 433 atoms): 2,590 to 6,538 s each on 16 vCPUs (AMD EPYC).", "r²SCAN single point, in our DFT code, 2 runs (129 atoms): 13 to 23 s each on 16 vCPUs (AMD EPYC).", "r²SCAN single point, at the higher cutoff and on the finer mesh, in our DFT code, 2 runs (433 atoms): 69 to 73 s each on 16 vCPUs (AMD EPYC).", "relaxations in r²SCAN and then in HSE06, in our DFT code (129 atoms): 67 s on 16 vCPUs (AMD EPYC).", "elastic bands in r²SCAN and then in HSE06, with their ends' relaxations, in our DFT code (129 atoms): 693 s on 16 vCPUs (AMD EPYC).", "HSE06 single point, in our DFT code (129 atoms): 34 s on 16 vCPUs (AMD EPYC).", "r²SCAN single points that test a closed shell against spin-polarised states, in our DFT code (433 atoms): 210 s on 16 vCPUs (AMD EPYC).", "r²SCAN and HSE06 single points that test a closed shell against spin-polarised states, in our DFT code, 2 runs (129 atoms): 125 to 142 s each on 16 vCPUs (AMD EPYC)."]}